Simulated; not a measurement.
{"formula": "Li7NbO6", "space_group": "R3", "property": "point defect", "of": {"defect": "interstitial H"}, "method": {"name": "HSE06 supercell at one k-point, with the atoms held where r²SCAN left them after a search in PBEsol, and corrected for its size", "program": "VASP 6.6.1, with our DFT code for the band gap and the permittivities, and pydefect 0.10.1 for the correction", "known_error": "Hydrogen's levels were 0.09 eV from measured ones on average in eight semiconductors, though in wide gaps it came out deep where a shallow state is also seen."}, "notes": ["Charges from +1 to −1 were calculated, in a supercell of 84 atoms whose images lie 9.7 Å apart. There, at one mean-value k-point, away from Γ, VASP relaxed twelve defect structures with PBEsol, and then, with r²SCAN, the best at each charge that the defect held. A relaxation stops, often at its first step in the second functional, once it is predicted to gain under 4 meV more in the first or 8 meV in the second, and that gain is counted. One that runs out of steps may have up to 50 meV left. The size correction (after Kumagai and Oba) uses a static permittivity of 12.5 to 15.8 by axis.", "Only its likeliest places were calculated, so a lower one may have been missed. Only the nearest neighbours are listed, so longer bonds may be left out.", "In such a compound of Nb, HSE06's gap may be too wide as well as too narrow, and the levels' depths err with it.", "The remaining notes are on the crystal's structure and ground state.", "In a wide-gap oxide of Ti, V, Nb, Ta, Mo or W, the gap in r²SCAN is typically 0 to 15% below the measured edge of absorption, by our tests."], "caution": "Some of these results are doubtful; see the notes after them.", "values": {"host_band_gap_eV": 5.36, "stable_charges": [1, 0, -1], "transition_levels": [{"charges": "+1/0", "above_valence_band_eV": 4.16, "below_conduction_band_eV": 1.2}, {"charges": "0/-1", "above_valence_band_eV": 4.49, "below_conduction_band_eV": 0.87}]}, "structure": {"cell": {"a": 5.516, "c": 14.576}, "sites": [["Li", "3a", 0, 0, 0], ["Li", "9b", 0.0065, 0.3886, 0.4619], ["Li", "9b", 0.0151, 0.7278, 0.5645], ["Nb", "3a", 0, 0, 0.3477], ["O", "9b", 0.0486, 0.6771, 0.095], ["O", "9b", 0.0549, 0.3531, 0.932]], "relaxed_in": "r²SCAN", "starting_structure": "a calculated one from the Materials Project"}, "ground_state": {"method": "r²SCAN", "program": "our DFT code", "energy_above_hull_meV_per_atom": 39, "magnetic_order": "none"}, "notes_on_the_results": {"notes": ["The perfect crystal gains by a distortion that a defect or a carrier set off in another calculation, so it is probably unstable at 0 K, and these numbers are for the undistorted form.", "VASP then ran HSE06 on three of the defect's structures and on the perfect cell, with the atoms held. Those are the states that were stable in r²SCAN or might become so, and the hybrid hasn't tested any other charge. The valence-band top is the perfect cell's highest level, moved by r²SCAN's step from its k-point to the true top, and the gap of 5.4 eV is HSE06's by our DFT code.", "As the Fermi level rises through the gap, the defect's charge goes from +1 to 0, then −1. (+1/0) lies 4.16 eV above the valence-band top and 1.20 eV below the conduction-band bottom. (0/−1) lies 4.49 eV above the valence-band top and 0.87 eV below the conduction-band bottom.", "Counting from the valence-band top, the study from r²SCAN's energies, in the same gap, has (+1/−1) at 4.28 eV.", "At a charge of +1, it has 1 O at 0.98 Å, and 2 Li atoms have moved 1.9 Å away from it. At a charge of 0, with one unpaired electron and 89% of the atoms' spin on one Nb, it has 1 O at 0.99 Å, and 2 Li atoms have moved 1.8 to 1.9 Å away from it. At a charge of −1, it has 6 Li at 1.72 to 1.98 Å."]}, "run_times": {"this_property": ["Our DFT code, r²SCAN single point (14 atoms, 4×4×4 k-mesh): 5 s on 4 vCPUs (Intel Xeon Platinum 8124M).", "Our DFT code, HSE06 single point with band energies (14 atoms, 50 k-points, bands at 4 k-points): 50 s on 16 vCPUs (Intel Xeon).", "Our DFT code, r²SCAN single point with band energies (14 atoms, 196 k-points, bands at 4 k-points): 6 s on 4 vCPUs (AMD EPYC 9R45).", "Our DFT code, r²SCAN DFPT Γ-point phonons, permittivity and Born charges with their ground state (14 atoms, 4×4×4 k-mesh, further k-points of its own for the field's response): 20 s on 16 vCPUs (AMD EPYC).", "pydefect, finite-size charge corrections, 14 runs: 2 to 3 s each on 4 vCPUs (AMD EPYC), summing to 30 s.", "Its runs, timed or not, include those on the perfect crystal, and the semilocal search for the defect's structures."]}}